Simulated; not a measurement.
{"formula": "KSr3IrO6", "space_group": "R-3c", "property": "altermagnetism and spin splitting", "method": {"name": "r²SCAN", "program": "dft", "known_error": "Its classing of a given order agreed with a second analysis for all 137 antiferromagnets in our tests, and r²SCAN overstated the largest splitting by 40% in the one metal that we set against photoemission (Yang et al., arXiv:2405.12575)."}, "notes": ["The remaining notes are on the crystal's structure and ground state.", "The ground state's two gaps alone don't show whether spin–orbit coupling has inverted the bands.", "The magnetic orders were compared without spin–orbit coupling, which is strong on Ir, and can change which is lowest.", "r²SCAN can choose the wrong magnetic order, or give one to a crystal that really has none."], "caution": "The crystal's structure or ground state is in some doubt; see the notes after the results.", "values": {"is_altermagnet": true, "largest_spin_moment_within_a_sphere_μB": 0.84, "wave_type": "g", "mean_splitting_in_the_top_1_eV_of_filled_states_eV": 0.003, "mean_splitting_in_the_bottom_1_eV_of_empty_states_eV": 0.004, "largest_splitting_in_those_filled_states_eV": 0.024, "is_clearly_below_other_sorts_of_order": true, "best_other_order_less_best_altermagnet_meV_per_magnetic_atom": 4.5}, "structure": {"cell": {"a": 9.627, "c": 12.212}, "sites": [["K", "6a", 0, 0, 0.25], ["Sr", "18e", 0.3598, 0, 0.25], ["Ir", "6b", 0, 0, 0], ["O", "36f", 0.0277, 0.1857, 0.4096]], "relaxed_in": "r²SCAN", "starting_structure": "a calculated one from the Open Quantum Materials Database"}, "ground_state": {"method": "r²SCAN", "program": "dft", "energy_above_hull_meV_per_atom": 0, "magnetic_order": "antiferromagnetic"}, "notes_on_the_results": {"notes": ["In the calculated order, spins are opposed in all of the Ir–Ir pairs at 5.92 Å and in all at 6.11 Å. The real crystal's pattern can be another.", "It is an altermagnet, of g-wave type. No translation or inversion takes one spin's atoms to the other's, but a twofold rotation does. So the two spins' bands are split, with a sign that changes across four surfaces through Γ. Of the orders that were searched, the best that isn't an altermagnet lies 4.5 meV per Ir higher. That compares the best order of each sort on the structure and k-points of the search's rougher runs, and so leaves out what each gains by relaxing. An order that alternates from cell to cell is no altermagnet. For each of the 3 distinct ways to double the cell, the one that is most like this order was also run, with no atom moved from this order's own relaxed structure. The lowest of those, which alternates across the (012) planes, lies 4.8 meV per Ir higher. The energy that is given for the best other order counts the lowest of the doubled cells too.", "The splittings leave out spin–orbit coupling, and are between each band and the same band of the other spin at its k-point. A mean splitting is over a mesh of 251 k-points that is skewed to keep off the planes where symmetry allows no splitting. The largest splitting found in the top 1 eV of the filled states is 0.024 eV, between −1.02 and −0.99 eV from the valence top, at a point near k = (0.16, 0.23, 0.26). Bands are paired in order of energy, which understates a splitting where they cross. Here k is in the reciprocal axes of the conventional cell. Spin–orbit coupling can quench or turn the moments of Ir, so the real order is unsure.", "The remaining notes are on the crystal's structure and ground state.", "Without a U, the gap in r²SCAN of a compound with moments on an open d shell can be several times too narrow.", "By the formula's charges, its Ir has four 5d electrons, and in an octahedron spin–orbit coupling usually leaves such an ion with no moment (J = 0). So the real crystal may well have no moments on Ir, and no order of them. In our tests K₂OsBr₆ and Ba₂YIrO₆ kept their moments even with the coupling, though both are really non-magnetic (Warzanowski et al., doi:10.1103/PhysRevB.108.125120, 2023; and Hammerath et al., arXiv:1707.06027, 2017)."]}, "run_times": {"this_property": ["r²SCAN single point with band energies (22 atoms, 112 k-points, bands at 125 k-points, spin-polarised): 46 s on 16 vCPUs (Intel Xeon).", "r²SCAN single point, 4 runs (spin-polarised): from 20 s (22 atoms, 128 k-points) to 73 s (44 atoms, 64 k-points) on 16 vCPUs (Intel Xeon), summing to 3.2 min.", "Together these used 63 vCPU-minutes."]}}